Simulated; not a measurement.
{"formula": "La2O2Te", "space_group": "I4/mmm", "property": "relaxed structure and ground state", "method": {"name": "optB88-vdW", "program": "VASP 6.6.1", "in_general": "The crystal is relaxed with density functional theory in VASP, a plane-wave PAW code, using optB88-vdW, a nonlocal van der Waals functional, with spin. DFT starts from a learned potential's guess (PET-MAD or PET-OMat) where that lies near the starting structure, and from the starting structure too where the guess goes far. A few collinear magnetic orders are tried wherever a moment survives, and the relaxation keeps the starting symmetry unless such an order lowers it. All this is at 0 K, for perfectly ordered crystals, without zero-point energy, spin–orbit coupling or a Hubbard U. VASP gives the energies, forces and stresses, and our own optimiser moves the atoms and the cell, with the stress corrected for the finite cutoff.", "caveats": ["Spin–orbit coupling, which is left out, may narrow this gap. In our tests on 257 tellurides, pooled over methods from PBE and r²SCAN to hybrids and G₀W₀, it took 0.2 eV off the gap in the median, and up to 0.6."]}, "values": {"volume_Å3_per_atom": 22.34, "density_g_per_cm3": 6.5, "formation_energy_eV_per_atom": -3.223, "band_gap_eV": 2.08, "least_direct_gap_eV": 2.18, "magnetic_order": "none"}, "structure": {"cell": {"a": 4.13, "c": 13.096}, "sites": [["La", "4e", 0, 0, 0.3416], ["O", "4d", 0, 0.5, 0.25], ["Te", "2a", 0, 0, 0]], "relaxed_in": "optB88-vdW", "starting_structure": "a measured one from the Crystallography Open Database", "before_relaxation": {"space_group": "I4/mmm", "cell": {"a": 4.123, "c": 13.096}, "sites": [["La", "4e", 0, 0, 0.3417], ["O", "4d", 0, 0.5, 0.25], ["Te", "2a", 0, 0, 0]]}}, "measured": ["Measured at an unlisted temperature: a = 4.123 Å and c = 13.096 Å (Weber and Schleid, Zeitschrift für anorganische und allgemeine Chemie 625, 1833, 1999; COD 1522145). The relaxed volume is 0.3% larger. In the measured cell, the relaxed fractional coordinates put every atom within 0.01 Å of its measured place."], "notes_on_the_results": {"notes": ["Relaxed La₂O₂Te: space group I4/mmm, 5 atoms in the primitive cell, 22.34 Å³ per atom, 6.50 g/cm³", "Neighbours: La has 4 O at 2.39 Å and 4 Te at 3.58 Å [LaO₄Te₄ square antiprism]. O has 4 La at 2.39 Å. Te has 8 La at 3.58 Å. The shortest La–La distance is 3.78 Å.", "Formation energy: −3.223 eV per atom, from double hcp La (space group P6_3/mmc), O₂ molecules and trigonal Te (space group P3_121).", "Magnetism: no moments survive from a start with parallel spins.", "Band gap (optB88-vdW): 2.08 eV, indirect, from a point near k = (0.27, 0, 0) to the zone-boundary point k = (0, 0, 1). The least direct gap is 2.18 eV, at Γ. Spin–orbit coupling, which is left out, may narrow this gap. In our tests on 257 tellurides, pooled over methods from PBE and r²SCAN to hybrids and G₀W₀, it took 0.2 eV off the gap in the median, and up to 0.6. Here k is in the reciprocal axes of the conventional cell."]}, "run_times": {"this_calculation": ["VASP, optB88-vdW single point, 2 runs (5 atoms): 35 s (200 k-points) and 5.5 min (75 k-points, spin-polarised, light settings) on 16 vCPUs.", "The learned potential PET-OMat, finite-difference Hessian to precondition DFT's relaxation (5 atoms): 10 s on 4 vCPUs (Intel Xeon).", "VASP, optB88-vdW relaxation (5 atoms, 75 k-points, 3 steps): 60 s on 16 vCPUs (Intel Xeon).", "VASP, optB88-vdW single point with band energies (5 atoms, 100 k-points, bands at 80 k-points): 69 s on 16 vCPUs (Intel Xeon).", "Together these used 2.2 vCPU-hours."]}}